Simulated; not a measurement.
{"material": "amorphous SiO₂/largely crystalline HfO₂ with an oxide layer of Nb", "family": "dipole layers between amorphous silica and largely crystalline hafnia", "design": {"dopant": "Nb", "codopant": null, "share": 50}, "added_cations_1e14_per_cm2": {"Nb": 7.26}, "method": "Learned potentials made this structure. NEP89 quenched the two films, and PET-MAD relaxed them, and then, with every mass set to 25 u, melted the middle of the stack at 5000 K, held it at 3200 K for 4.5 ps, cooled it to 1400 K in 9 ps and then to 100 K, and relaxed it. r²SCAN at 500 eV (PAW, Γ point, dipole correction) then relaxed it for up to 12 steps, towards 0.12 eV/Å. Atoms tagged 0 stayed where the potentials put them, and those tagged 2 moved as one body. The undoped stacks' and crystalline oxides' values were calculated beforehand in the DFT code, with the same PAW files. A threshold shift is the vacuum step of a blank, which is the same stack with a layer of HfO₂, less this stack's.", "check_against_measurements": "This method missed its check: for six elements, differences between mean shifts were 0.32 V off, where 0.25 was allowed and predicting no change gives 0.44. That supports a large change's direction, and not its size. The other quantities are unchecked. No measured shift was compared for Nb.", "limits": "There is no silicon channel, gate metal or fixed charge, and the layer was put at the interface by hand. The potentials have no explicit long-range electrostatics. PET-MAD's energies favour large dipoles more than r²SCAN's do, so it probably exaggerates differences between layers. The slab's free faces can set its gap. The melt's height is fixed by an assumed volume for each oxide, which the added thickness mostly repeats.", "note": "This is one small glass. Its step scatters from glass to glass by 0.6 to 1.2 V, depending on the layer, so only the mean of many is a prediction. A state's shares are as the DFT code divides it among the atoms, and another division would give other shares.", "zero_of_the_shifts": "The blank only adds HfO₂ to HfO₂, which should shift nothing, yet its vacuum step lies 0.26 ± 0.05 V from that of the stack with no layer, for an unknown cause. So the zero of these shifts is unsure by about that much, and those from the blank were mostly more negative than the measured ones. This layer's mean shift is negative from the blank and positive from the stack with no layer, so the calculation doesn't show which way it moves a threshold.", "threshold_shift_of_all_cells_V": {"mean": -0.194, "standard_error": 0.054, "cells": 128, "mean_from_the_stack_with_no_layer": 0.071}, "r2SCAN": {"vacuum_step_hafnia_less_silica_eV": -0.875, "slab_gap_eV": 2.879, "highest_filled_state_shares": {"O": 0.94, "Si": 0.0, "Hf": 0.05, "Nb": 0.0}, "lowest_empty_state_shares": {"O": 0.33, "Si": 0.0, "Hf": 0.03, "Nb": 0.64}, "threshold_shift_V": -0.669, "largest_force_left_eV_per_angstrom": 0.088, "dopants": {"Nb": {"effective_coordination_number": 4.84, "oxygen_bond_angstrom": 1.926, "share_of_its_oxygens_on_Si": 0.2, "share_of_its_oxygens_on_Hf": 0.57}}, "Si_O_Si_bridges": 44, "oxygens_on_one_Si": 8, "O_O_bonds": 0}, "structure_from_the_learned_potentials": {"cell_angstrom": [10.5, 10.5, 30.0], "elements": "O Si Si Si O O O Si O O O O O O O Si O O Si Si O O Si O O Si O O Si O Si O Si O Si O O O Si O O O O O Si Si O O O Si O O O O Si O O Si O O O O O Si O Si O Si Si Si O O O O O Hf O Hf O O Hf Hf Hf Hf Hf O O O Hf O O O O Hf O Hf O O O O O O O O O O O O O Hf O Hf Hf O Hf Hf O O O O Hf Hf O O O Hf O O Hf O Hf Hf Hf O O O Hf O O O O Hf O O Nb Nb O O O Nb O O O O O O O O Nb O O Nb O O Nb O O O O Nb Nb O", "tags": "1110101001101010110001001000111010000111111011110110101010000101001110101111211111112121212222212212122212221221222111112111222111222211221221211111111111111111111111111111", "positions_angstrom": [[1.042, 8.271, 12.832], [6.907, 9.396, 10.548], [1.697, 7.104, 11.945], [6.634, 8.382, 7.552], [5.007, 3.353, 16.793], [3.826, 2.789, 8.866], [8.44, 9.794, 10.9], [9.465, 2.589, 8.319], [0.504, 2.255, 7.856], [4.926, 8.687, 17.776], [1.169, 7.364, 10.439], [0.215, 10.23, 7.813], [6.58, 7.999, 11.328], [9.564, 5.928, 6.132], [5.479, 2.026, 12.942], [0.152, 10.073, 6.178], [3.528, 0.352, 13.287], [6.803, 2.76, 10.791], [8.408, 1.641, 5.883], [4.251, 2.934, 7.327], [5.741, 6.997, 7.553], [6.02, 0.187, 11.018], [5.97, 5.375, 7.474], [7.142, 5.053, 6.411], [7.16, 5.334, 11.317], [5.689, 0.572, 6.145], [8.088, 7.968, 7.008], [10.138, 7.206, 8.442], [0.121, 1.744, 10.941], [1.171, 5.587, 12.332], [6.319, 4.286, 10.445], [8.391, 1.663, 7.517], [3.54, 3.417, 10.348], [6.766, 9.087, 8.994], [2.854, 0.858, 6.19], [1.548, 0.157, 5.518], [4.211, 0.313, 5.475], [1.278, 1.039, 10.032], [10.248, 6.732, 9.949], [2.999, 8.302, 19.143], [4.754, 4.374, 10.81], [9.141, 9.181, 13.399], [2.236, 4.341, 10.207], [4.683, 4.481, 7.028], [10.445, 8.379, 14.005], [3.901, 6.86, 13.611], [4.964, 5.645, 13.809], [9.428, 2.178, 9.899], [3.076, 2.492, 6.265], [6.539, 1.524, 11.836], [10.309, 5.119, 10.134], [6.43, 4.784, 8.91], [9.028, 7.169, 10.924], [9.149, 4.119, 7.923], [7.647, 6.821, 11.688], [2.651, 0.53, 7.8], [3.302, 7.106, 12.117], [9.586, 7.378, 6.909], [9.504, 0.503, 5.484], [8.792, 3.213, 5.484], [6.974, 1.133, 5.294], [3.285, 2.403, 11.603], [6.045, 9.573, 6.639], [3.852, 1.917, 13.055], [5.433, 1.809, 7.181], [8.686, 4.574, 6.429], [10.299, 0.672, 12.087], [8.926, 10.383, 12.333], [0.928, 4.515, 11.133], [1.196, 0.878, 8.434], [7.0, 4.691, 15.376], [10.424, 8.464, 6.012], [2.909, 3.045, 18.851], [3.086, 8.862, 15.795], [8.29, 5.156, 20.61], [8.573, 6.611, 19.204], [10.154, 1.319, 22.891], [3.193, 4.147, 20.524], [4.927, 8.011, 20.97], [1.468, 5.26, 20.9], [1.533, 1.61, 19.234], [3.307, 9.646, 20.677], [10.159, 9.318, 20.599], [6.7, 9.362, 20.556], [6.654, 5.098, 24.279], [9.859, 0.503, 18.55], [4.906, 9.05, 24.644], [6.844, 2.811, 19.137], [4.906, 7.682, 23.174], [7.049, 0.024, 18.564], [3.15, 3.848, 22.694], [6.654, 6.566, 22.885], [10.158, 3.847, 22.697], [10.154, 5.097, 24.282], [3.152, 1.318, 22.888], [6.905, 4.092, 17.366], [4.901, 3.801, 24.644], [1.407, 9.047, 24.645], [1.33, 0.033, 20.61], [10.153, 6.566, 22.889], [4.845, 2.884, 21.082], [1.406, 3.8, 24.656], [1.403, 0.99, 24.706], [8.404, 0.993, 24.705], [1.29, 7.968, 21.074], [8.4, 6.245, 24.703], [6.661, 3.846, 22.696], [4.905, 0.991, 24.698], [10.34, 5.529, 19.117], [4.905, 2.432, 23.173], [6.662, 9.095, 22.69], [4.372, 9.894, 14.763], [1.403, 7.682, 23.171], [1.403, 6.243, 24.703], [8.405, 7.684, 23.171], [10.215, 4.167, 20.603], [10.15, 2.883, 18.932], [6.605, 7.409, 16.12], [2.446, 4.432, 16.223], [1.38, 2.716, 20.971], [10.154, 10.344, 24.277], [1.41, 6.76, 19.413], [4.836, 5.439, 20.92], [3.218, 0.429, 18.995], [3.156, 6.567, 22.889], [6.656, 10.347, 24.275], [10.156, 9.096, 22.69], [10.112, 8.04, 19.067], [6.375, 4.154, 20.638], [2.616, 6.548, 14.561], [1.403, 2.434, 23.18], [8.406, 2.436, 23.178], [3.153, 10.343, 24.275], [8.409, 3.801, 24.655], [8.607, 2.587, 20.977], [8.284, 2.534, 17.277], [3.153, 5.096, 24.28], [6.658, 1.318, 22.886], [5.092, 10.476, 20.778], [4.906, 6.244, 24.706], [8.408, 9.05, 24.647], [4.819, 6.835, 19.328], [3.153, 9.095, 22.688], [0.484, 9.358, 15.168], [6.562, 6.289, 14.67], [1.206, 5.884, 15.67], [10.316, 6.913, 14.69], [8.434, 7.992, 21.068], [0.514, 3.09, 11.74], [3.339, 2.818, 16.392], [8.664, 9.042, 16.803], [7.816, 1.014, 12.715], [1.3, 6.776, 17.186], [3.731, 0.719, 16.41], [8.414, 0.076, 20.653], [4.889, 8.102, 13.981], [8.241, 5.515, 17.61], [7.78, 6.776, 13.308], [6.731, 9.193, 17.189], [9.843, 1.21, 15.77], [10.392, 4.301, 15.841], [10.134, 2.787, 16.821], [1.397, 2.056, 17.12], [1.293, 9.726, 17.643], [8.344, 1.588, 19.343], [6.002, 5.246, 18.794], [6.169, 10.13, 15.715], [3.163, 5.744, 19.047], [3.39, 2.664, 14.433], [10.189, 10.084, 16.703], [3.187, 9.629, 17.509], [6.867, 7.889, 19.016]]}, "structure_after_r2SCAN": {"cell_angstrom": [10.5, 10.5, 30.0], "elements": "O Si Si Si O O O Si O O O O O O O Si O O Si Si O O Si O O Si O O Si O Si O Si O Si O O O Si O O O O O Si Si O O O Si O O O O Si O O Si O O O O O Si O Si O Si Si Si O O O O O Hf O Hf O O Hf Hf Hf Hf Hf O O O Hf O O O O Hf O Hf O O O O O O O O O O O O O Hf O Hf Hf O Hf Hf O O O O Hf Hf O O O Hf O O Hf O Hf Hf Hf O O O Hf O O O O Hf O O Nb Nb O O O Nb O O O O O O O O Nb O O Nb O O Nb O O O O Nb Nb O", "tags": "1110101001101010110001001000111010000111111011110110101010000101001110101111211111112121212222212212122212221221222111112111222111222211221221211111111111111111111111111111", "positions_angstrom": [[0.9, 8.37, 12.861], [6.862, 9.444, 10.543], [1.627, 7.224, 12.0], [6.634, 8.382, 7.552], [5.101, 3.742, 16.765], [3.826, 2.789, 8.866], [8.383, 9.849, 10.944], [9.465, 2.589, 8.319], [0.504, 2.255, 7.856], [4.98, 9.145, 17.899], [1.083, 7.444, 10.491], [0.215, 10.23, 7.813], [6.488, 8.07, 11.337], [9.564, 5.928, 6.132], [5.369, 1.9, 13.007], [0.152, 10.073, 6.178], [3.168, 0.701, 13.465], [6.651, 2.849, 10.864], [8.408, 1.641, 5.883], [4.251, 2.934, 7.327], [5.741, 6.997, 7.553], [5.973, 0.247, 10.973], [5.97, 5.375, 7.474], [7.142, 5.053, 6.411], [7.078, 5.419, 11.358], [5.689, 0.572, 6.145], [8.088, 7.968, 7.008], [10.138, 7.206, 8.442], [0.117, 1.796, 10.942], [1.215, 5.658, 12.352], [6.25, 4.382, 10.465], [8.391, 1.663, 7.517], [3.503, 3.538, 10.281], [6.766, 9.087, 8.994], [2.854, 0.858, 6.19], [1.548, 0.157, 5.518], [4.211, 0.313, 5.475], [1.255, 1.052, 10.033], [10.19, 6.79, 9.97], [3.035, 8.886, 19.246], [4.672, 4.553, 10.733], [9.067, 9.364, 13.498], [2.167, 4.413, 10.129], [4.683, 4.481, 7.028], [10.396, 8.602, 14.104], [3.878, 7.304, 13.64], [4.972, 6.126, 13.924], [9.414, 2.221, 9.906], [3.076, 2.492, 6.265], [6.446, 1.559, 11.842], [10.244, 5.187, 10.219], [6.43, 4.784, 8.91], [8.911, 7.251, 10.839], [9.149, 4.119, 7.923], [7.58, 6.912, 11.685], [2.651, 0.53, 7.8], [3.233, 7.33, 12.144], [9.586, 7.378, 6.909], [9.504, 0.503, 5.484], [8.792, 3.213, 5.484], [6.974, 1.133, 5.294], [3.298, 2.548, 11.551], [6.045, 9.573, 6.639], [3.736, 2.14, 13.051], [5.433, 1.809, 7.181], [8.686, 4.574, 6.429], [10.25, 0.751, 12.094], [8.868, 10.488, 12.355], [0.921, 4.595, 11.149], [1.196, 0.878, 8.434], [7.076, 5.09, 15.473], [10.424, 8.464, 6.012], [3.083, 3.649, 19.124], [3.227, 9.302, 15.913], [8.358, 5.766, 20.702], [8.672, 7.184, 19.294], [10.241, 1.981, 23.011], [3.298, 4.817, 20.706], [4.989, 8.635, 21.058], [1.525, 5.892, 21.036], [1.734, 2.28, 19.365], [3.408, 10.24, 20.77], [10.265, 9.906, 20.714], [6.773, 9.943, 20.642], [6.741, 5.76, 24.399], [9.839, 1.042, 18.466], [4.992, 9.712, 24.764], [6.907, 3.32, 19.242], [4.992, 8.344, 23.293], [7.09, 0.504, 18.632], [3.236, 4.509, 22.813], [6.741, 7.228, 23.005], [10.244, 4.509, 22.816], [10.24, 5.758, 24.402], [3.239, 1.98, 23.008], [6.96, 4.587, 17.475], [4.988, 4.463, 24.764], [1.493, 9.708, 24.765], [1.418, 0.652, 20.659], [10.24, 7.228, 23.009], [4.945, 3.508, 21.223], [1.493, 4.462, 24.776], [1.49, 1.651, 24.826], [8.491, 1.655, 24.825], [1.37, 8.594, 21.186], [8.487, 6.906, 24.823], [6.748, 4.507, 22.816], [4.992, 1.653, 24.818], [10.415, 6.085, 19.22], [4.991, 3.094, 23.292], [6.748, 9.757, 22.81], [4.379, 10.35, 14.773], [1.49, 8.343, 23.291], [1.49, 6.905, 24.823], [8.491, 8.345, 23.291], [10.296, 4.738, 20.716], [10.264, 3.364, 19.065], [6.576, 7.87, 16.097], [2.578, 4.884, 16.234], [1.445, 3.348, 21.126], [10.241, 11.005, 24.396], [1.482, 7.334, 19.54], [4.993, 6.075, 21.059], [3.33, 0.971, 19.021], [3.242, 7.229, 23.009], [6.743, 11.009, 24.395], [10.243, 9.758, 22.809], [10.216, 8.64, 19.15], [6.474, 4.719, 20.739], [2.611, 7.037, 14.632], [1.49, 3.096, 23.3], [8.493, 3.098, 23.298], [3.24, 11.005, 24.395], [8.496, 4.463, 24.775], [8.68, 3.21, 21.068], [8.374, 3.046, 17.382], [3.24, 5.758, 24.4], [6.744, 1.98, 23.006], [5.185, 11.088, 20.862], [4.992, 6.905, 24.826], [8.494, 9.712, 24.766], [4.92, 7.395, 19.429], [3.24, 9.757, 22.808], [0.452, 9.646, 15.209], [6.621, 6.659, 14.734], [1.293, 6.3, 15.82], [10.288, 7.177, 14.864], [8.532, 8.622, 21.162], [0.547, 3.142, 11.727], [3.461, 3.233, 16.262], [8.665, 9.45, 16.885], [7.752, 1.12, 12.7], [1.411, 7.244, 17.306], [3.726, 1.22, 16.394], [8.508, 0.68, 20.71], [4.781, 8.632, 13.853], [8.239, 6.05, 17.745], [7.818, 6.952, 13.286], [6.768, 9.67, 17.274], [10.029, 1.601, 15.833], [10.504, 4.687, 16.008], [10.241, 3.152, 16.93], [1.583, 2.641, 17.266], [1.371, 10.226, 17.65], [8.443, 2.163, 19.422], [5.956, 5.703, 18.858], [6.159, 10.584, 15.811], [3.239, 6.348, 19.209], [3.462, 3.135, 14.32], [10.235, 10.451, 16.773], [3.251, 10.115, 17.609], [6.93, 8.389, 19.129]]}, "run_times": ["melt and quench of 2 cells with the learned potential PET-MAD, 64 runs (172 atoms): 2,460 to 5,323 s each on 4 vCPUs (AMD EPYC, Intel Xeon).", "r²SCAN relaxation, 128 runs (172 atoms): 103 to 619 s each on 16 vCPUs (AMD EPYC, Intel Xeon).", "HSE06 single point, 4 runs (172 atoms): 422 to 573 s each on 16 vCPUs (AMD EPYC)."]}